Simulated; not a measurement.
{"formula": "Mg5Ga3", "space_group": "Fmmm", "property": "relaxed structure and formation energy", "method": {"name": "r²SCAN", "program": "dft", "known_error": "On alloys and other crystals with few anions or none in our tests, it missed measured formation enthalpies by 0.05 eV per atom and volumes by 1.5% on average. Its competing phases and elements may have used any of our builds. Put on one zero, their energies agreed within 0.13 meV per atom in nine of ten, but about one magnetic run in fifty ended in another state."}, "notes": ["A learned potential took the relaxation's first steps, and DFT finished it. No distortion of lower symmetry was looked for, except any that an order of spins or orbitals brings, so the crystal may be unstable against one.", "The hull is built from a list of measured and predicted phases of these elements, in the same method. Most of those were relaxed by a learned potential and then loosely by DFT, which in a few left the potential's cell as it was.", "The states at the Fermi level are averaged over about 0.1 eV.", "A label such as Mg1 counts that element's sites, in the structure's order.", "The formation energy is relative to hcp Mg and α-Ga."], "values": {"formation_energy_eV_per_atom": -0.092, "energy_above_hull_meV_per_atom": 67, "cohesive_energy_eV_per_atom": 2.23, "band_gap_eV": 0.0, "states_at_fermi_level_per_eV_per_atom": 0.35, "unenhanced_sommerfeld_coefficient_mJ_per_K2_per_mol_of_atoms": 0.81, "density_g_per_cm3": 3.55, "volume_Å3_per_atom": 19.34, "magnetic_order": "none", "dimensions_of_bonding": 3, "is_polar": false, "nearest_neighbours_Å": {"Mg–Ga": 2.93}, "neighbours": {"Mg1": "4 Ga (2 at 3.00 and 2 at 3.05 Å) and 8 Mg at 3.02 Å [cuboctahedron]", "Mg2": "6 Ga (2 at 2.93, 2 at 3.01 and 2 at 3.02 Å) and 6 Mg at 2.98 to 3.18 Å [cuboctahedron]", "Ga1": "10 Mg (8 at 3.02 and 2 at 3.05 Å) and 2 Ga at 3.16 Å [cuboctahedron]", "Ga2": "9 Mg (4 at 2.93, 1 at 3.00 and 4 at 3.01 Å) and 3 Ga (2 at 3.05 and 1 at 3.16 Å) [cuboctahedron]"}, "lowest_mixture_of_other_formulas": [{"formula": "Mg2Ga", "space_group": "P-62c", "share_of_atoms": 0.75, "formation_energy_eV_per_atom": -0.154, "structure_is_from": "the Materials Project"}, {"formula": "MgGa", "space_group": "Cmcm", "share_of_atoms": 0.25, "formation_energy_eV_per_atom": -0.173, "structure_is_by_analogy": true}], "energy_above_that_mixture_meV_per_atom": 67}, "structure": {"cell": {"a": 6.098, "b": 8.25, "c": 12.305}, "sites": [["Mg", "4a", 0, 0, 0], ["Mg", "16j", 0.25, 0.25, 0.129], ["Ga", "4b", 0, 0, 0.5], ["Ga", "8i", 0, 0, 0.2435]], "relaxed_in": "r²SCAN", "before_relaxation": {"source": "a calculated one from the Alexandria database", "space_group": "Fmmm", "cell": {"a": 6.089, "b": 8.401, "c": 12.464}, "sites": [["Mg", "4a", 0, 0, 0], ["Mg", "16j", 0.25, 0.25, 0.1289], ["Ga", "4b", 0, 0, 0.5], ["Ga", "8i", 0, 0, 0.2459]]}}, "notes_on_the_results": {"notes": ["Another structure of this formula, one built by analogy with a form of Ca₅Ga₃, in space group I4/mcm, lies 37 meV per atom below the crystal. That structure has a formation energy of −0.129 eV per atom and 20.0 Å³ per atom, and is listed with 16 atoms in its primitive cell. On its own mesh of k-points, that structure's gap is zero in r²SCAN.", "No moments survive from a start with parallel spins."]}, "run_times": {"relaxation_and_ground_state": ["The learned potential PET-MAD, first guess at the structure, which DFT may not use (8 atoms): 10 s on 4 vCPUs (AMD EPYC).", "r²SCAN single point, 4 runs (8 atoms): from 10 s (192 k-points, light settings) to 22 s (576 k-points) on 4 vCPUs (Intel Xeon), summing to 61 s.", "r²SCAN relaxation, 2 runs (8 atoms): 5 s (252 k-points, 6 steps) and 11 s (576 k-points, 5 steps) on 16 vCPUs.", "r²SCAN single point with band energies (8 atoms, 320 k-points, bands at 251 k-points): 9 s on 16 vCPUs (AMD EPYC).", "Together these used 11 vCPU-minutes."]}}